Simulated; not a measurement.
{"series": "Loss of OiPr from Hf(OiPr)2Z2 as a radical, in the gas", "what_changes": "the ligand Z, which stays", "about": "These values are gathered from the members' own records, and the series may have further members that aren't given here. A pair of members is compared in the methods that have both. The methods disagree on it if two put it in opposite orders, each by more than any stated margin, and it's otherwise too close to tell if one is within that margin. Signs are counted likewise. A percentage is null where the mean size is within the margin. Agreement between methods doesn't show that they're right.", "quantities": [{"quantity": "the reaction's enthalpy at 298 K, in kJ/mol", "methods_and_checks": ["Single points, in Gaussian bases, on PBE0-D3(BJ) structures, with shared vibrational and spin–orbit terms. CCSD(T) is in a triple-zeta basis, with MP2's correction to quadruple zeta. A member may never have been made. The check that follows covers only the members that are marked as within it. On 30 measured transition metals' bond enthalpies (nearly all to F, Cl or methyl, and none of them to Zr or Hf), ωB97M-V is off by a mean of 18 kJ/mol (4.8%), and passes the marks that were set beforehand."], "members": [{"member": "HfCp2(OiPr)2 (Z = Cp)", "ωB97M-V": 429.9, "PBE0-D3(BJ)": 406.7, "r²SCAN-D4": 407.1, "ωB97M(2)": 434.6}, {"member": "HfCl2(OiPr)2 (Z = Cl)", "ωB97M-V": 511.7, "PBE0-D3(BJ)": 495.1, "r²SCAN-D4": 492.0, "ωB97M(2)": 518.5, "CCSD(T)": 528.6}, {"member": "Hf(NMe2)2(OiPr)2 (Z = NMe2, dimethylamido)", "ωB97M-V": 509.3, "PBE0-D3(BJ)": 485.4, "r²SCAN-D4": 482.1, "ωB97M(2)": 511.5, "CCSD(T)": 518.5}], "agreement": {"margin": 4.0, "all methods": {"on_each_member's_sign": {"agree": 3, "disagree": 0}, "on_each_pair's_order": {"agree": 2, "disagree": 0, "too_close_to_tell": 1}}, "PBE0-D3(BJ) against ωB97M-V": {"on_each_member's_sign": {"agree": 3, "disagree": 0}, "on_each_pair's_order": {"agree": 2, "disagree": 0, "too_close_to_tell": 1}, "mean_difference": -21.2, "mean_absolute_difference_as_percent_of_the_mean_size": 4.4, "mean_absolute_difference_in_changes_between_members_as_percent_of_their_mean_size": 8.9}, "r²SCAN-D4 against ωB97M-V": {"on_each_member's_sign": {"agree": 3, "disagree": 0}, "on_each_pair's_order": {"agree": 2, "disagree": 0, "too_close_to_tell": 1}, "mean_difference": -23.2, "mean_absolute_difference_as_percent_of_the_mean_size": 4.8, "mean_absolute_difference_in_changes_between_members_as_percent_of_their_mean_size": 9.2}, "ωB97M(2) against ωB97M-V": {"on_each_member's_sign": {"agree": 3, "disagree": 0}, "on_each_pair's_order": {"agree": 2, "disagree": 0, "too_close_to_tell": 1}, "mean_difference": 4.57, "mean_absolute_difference_as_percent_of_the_mean_size": 0.9, "mean_absolute_difference_in_changes_between_members_as_percent_of_their_mean_size": 5.6}, "CCSD(T) against ωB97M-V": {"on_each_member's_sign": {"agree": 2, "disagree": 0}, "on_each_pair's_order": {"agree": 0, "disagree": 0, "too_close_to_tell": 1}, "mean_difference": 13.1, "mean_absolute_difference_as_percent_of_the_mean_size": 2.6, "mean_absolute_difference_in_changes_between_members_as_percent_of_their_mean_size": null}}}, {"quantity": "the length of the bond that breaks, in Å", "methods_and_checks": ["Relaxed in PBE0-D3(BJ), in the DFT code. On 33 measured gas-phase bond lengths, PBE0-D3(BJ) is off by a mean of 0.009 Å (0.5%), and passes the marks that were set beforehand."], "members": [{"member": "HfCp2(OiPr)2 (Z = Cp)", "PBE0-D3(BJ)": 1.95}, {"member": "HfCl2(OiPr)2 (Z = Cl)", "PBE0-D3(BJ)": 1.879}, {"member": "Hf(NMe2)2(OiPr)2 (Z = NMe2, dimethylamido)", "PBE0-D3(BJ)": 1.926}]}]}